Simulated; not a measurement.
{"formula": "FeCo6Ni", "space_group": "Amm2", "property": "magnetic ground state among collinear orders", "method": {"name": "r²SCAN", "program": "dft", "known_error": "On metals of V to Ni other than oxides and halides in our tests, it told rightly whether a magnet has a net moment or is an antiferromagnet in 82 of 96, made strong magnets' net moments 14% too large on average, and gave moments to 13 of 22 that have no magnetic order. Its competing phases and elements may have used any of our builds. Put on one zero, their energies agreed within 0.13 meV per atom in nine of ten, but about one magnetic run in fifty ended in another state."}, "notes": ["The moments are spins alone, and a site's is that within a sphere whose radius is about 0.4 of its atom's shortest bond.", "A label such as Co1 counts that element's sites, in the structure's order.", "Moments that are too large can reverse the polarisation's sign, as they do in iron.", "r²SCAN puts the magnetic metals Cr, Fe and Co too low in energy beside many of their compounds, so one that has been made can seem unstable, most of all where that element is among its competing phases.", "In our tests r²SCAN made most magnetic metals' net moments too large, a few by over half. A weak moment can be several times too large, and even a large one may not be real."], "caution": "Some of these results are doubtful; see the notes after them.", "structure": {"cell": {"a": 4.067, "b": 4.902, "c": 8.666}, "sites": [["Fe", "2a", 0, 0, 0], ["Co", "2a", 0, 0, 0.5044], ["Co", "2b", 0.5, 0, 0.3461], ["Co", "4d", 0, 0.2471, 0.2533], ["Co", "4e", 0.5, 0.2516, 0.5967], ["Ni", "2b", 0.5, 0, 0.8407]], "relaxed_in": "r²SCAN", "starting_structure": "a calculated one from the Alexandria database"}, "values": {"magnetic_order": "ferromagnetic", "kind_of_order_is_decided_in_this_method": true, "net_moment_μB_per_formula_unit": 14.07, "magnetisation_T": 1.9, "site_moments_μB": {"Fe": 2.91, "Co1": 1.9, "Co2": 1.92, "Co3": 1.91, "Co4": 1.91, "Ni": 0.72}, "spin_polarisation_at_fermi_level_percent": -69, "list_of_orders": [{"order": "parallel spins", "energy_meV_per_magnetic_atom": 0}, {"order": "spins opposed in none of the Co1–Fe pairs at 2.44 Å, none of the Co3–Co4 pairs at 2.44 Å, all of the Co1–Co2 pairs at 2.45 Å and all of the Co3–Fe pairs at 2.47 Å", "energy_meV_per_magnetic_atom": 146}, {"order": "spins opposed in none of the Co1–Fe pairs at 2.44 Å, all of the Co3–Co4 pairs at 2.44 Å, none of the Co1–Co2 pairs at 2.45 Å and none of the Co3–Fe pairs at 2.47 Å", "energy_meV_per_magnetic_atom": 157}, {"order": "Co opposed to Fe (spins opposed in all of the Co1–Fe pairs at 2.44 Å, none of the Co3–Co4 pairs at 2.44 Å, none of the Co1–Co2 pairs at 2.45 Å and all of the Co3–Fe pairs at 2.47 Å) (2.3 μB on Fe)", "energy_meV_per_magnetic_atom": 159}]}, "ground_state": {"method": "r²SCAN", "program": "dft", "energy_above_hull_meV_per_atom": 82}, "notes_on_the_results": {"notes": ["By their coarse meshes of k-points, the list's energies can be several meV off.", "The polarisation is averaged over about 0.1 eV, and is negative since it favours the minority spin.", "This is the lowest state found from 42 collinear starts. The list's distances and energies, per Fe or Co or Ni atom, are from rougher runs with fewer k-points, on the structure relaxed from parallel spins. With the two compared states relaxed and with the full k-points, the best other state lies 117 meV per Fe or Co or Ni atom higher. The list leaves out further states, from +158 up."]}}